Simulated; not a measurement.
{"formula": "KNaCl2", "space_group": "R-3m", "property": "Bader charges", "method": {"name": "r²SCAN+rVV10, with Bader's analysis of the density", "program": "our DFT code", "known_error": "In our tests on over 100 crystals, our DFT code's and VASP's mean charges of an element differed by 0.01 e in the median, and by about 0.3 e at most, in perchlorates, where our DFT code's match a calculation with all the electrons."}, "notes": ["A Bader charge is not an oxidation state: in a salt it's usually smaller, and in an alloy it also counts how the atoms share the space.", "Our own script averages the atoms' charges, and gives any maximum of the density on a bond between two like atoms of a non-metal or metalloid to those atoms.", "The remaining notes are on the crystal's structure and ground state.", "The gap of a halide in r²SCAN+rVV10 is typically 25 to 35% too narrow, by our tests."], "structure": {"cell": {"a": 4.148, "c": 20.697}, "sites": [["K", "3a", 0, 0, 0], ["Na", "3b", 0, 0, 0.5], ["Cl", "6c", 0, 0, 0.2406]], "relaxed_in": "r²SCAN+rVV10", "starting_structure": "a calculated one from the Materials Project"}, "values": {"mean_charges_e": {"K": 0.84, "Na": 0.89, "Cl": -0.86}, "mean_basin_volumes_Å3": {"K": 20.4, "Na": 9.5, "Cl": 36.4}}, "ground_state": {"method": "r²SCAN+rVV10", "program": "our DFT code", "energy_above_hull_meV_per_atom": 18, "magnetic_order": "none"}, "run_times": {"this_property": ["Our DFT code, r²SCAN+rVV10 single point with Bader charges (4 atoms, 392 k-points): 7 s on 4 vCPUs (Intel Xeon)."]}}